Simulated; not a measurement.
{"formula": "Ca2AgAu4Al3", "space_group": "P-4m2", "property": "optical response and colour of a metal", "method": {"name": "r²SCAN", "program": "dft", "known_error": "In our tests on 21 metals, its reflectance near 633 nm missed the measured one by 4 percentage points in the median, but by 19 to 28 in copper, TiN and AuAl₂, and in an earlier test by 38 in VN."}, "notes": ["The spectrum is that of independent particles, without local fields or spin–orbit coupling. The free electrons' damping isn't calculated, but taken as 0.1 eV. The transitions between bands are smeared by 0.1 eV, and their lifetimes, which would smooth peaks and dips, are left out.", "A reflectance is a flat surface's at normal incidence, and the colour is that of its mirror reflection in daylight. They and ε are means over polarisations. The film is free-standing and has that mean ε, and the sunlight is AM1.5G. The sphere is far smaller than the wavelength, and a value for a range is a mean over photon energy.", "r²SCAN puts the filled d bands of Au too high, so any transitions from them begin too low, in a true metal by some tenths of an eV.", "The lowest plasmon is taken as the first energy at which ε₁ rises through zero with an ε₂ under 2, or under 5 if that zero is sharp. The strongest peak of energy loss can lie far higher. Over 8 eV ε₁ often grazes zero, so the plasmon can be many eV wide, and another zero could have counted. Its energy hasn't been tested against measurement."], "structure": {"cell": {"a": 4.367, "c": 10.82}, "sites": [["Ca", "2g", 0, 0.5, 0.2516], ["Ag", "1a", 0, 0, 0], ["Au", "1c", 0.5, 0.5, 0.5], ["Au", "1d", 0, 0, 0.5], ["Au", "2g", 0, 0.5, 0.8512], ["Al", "1b", 0.5, 0.5, 0], ["Al", "2g", 0, 0.5, 0.6232]], "relaxed_in": "r²SCAN", "starting_structure": "a calculated one from the Alexandria database"}, "values": {"unscreened_plasma_energy_of_free_electrons_eV": 5.46, "least_unscreened_plasma_energy_over_polarisations_eV": 4.16, "polarisation_of_plasmon_and_onset": "across c", "lowest_plasmon_eV": 8.45, "interband_onset_eV": null, "reflectance_percent": {"450 nm": 69, "550 nm": 76, "633 nm": 77, "650 nm": 77}, "permittivity_at_633_nm": {"ε1": -16, "ε2": 12}, "interband_ε2": {"0.5 eV": 96, "0.75 eV": 49, "1 eV": 31, "1.25 eV": 28, "1.5 eV": 25, "2 eV": 11, "3 eV": 4.2, "5 eV": 5.3}, "plasmonic_quality_−ε1/ε2_at_633_nm": 1.4, "colour_CIELAB": {"L*": 90, "a*": -2, "b*": 5, "C*": 5}, "sunlight_absorbed_by_an_opaque_piece_percent": 24, "daylight_through_a_10_nm_film_percent": 34, "width_of_hyperbolic_range_eV": 0.0, "absorption_of_a_small_sphere_in_water_um2_per_um3": {"400 to 700 nm": 28, "700 to 1350 nm": 3.3}, "mean_interband_ε2_from_800_to_2500_nm": 40}, "ground_state": {"method": "r²SCAN", "program": "dft", "energy_above_hull_meV_per_atom": 53, "magnetic_order": "none"}, "notes_on_the_results": {"notes": ["The free electrons' plasma energy is 5.46 eV (6.0 across c and 4.2 along c). The plasmon is given for light polarised across c, where the crystal conducts best. With the transitions between bands, the lowest plasmon lies at 8.45 eV, where that polarisation's ε₁ rises through zero and ε₂, with the free electrons' part, is 1.8. By axis, the lowest plasmons are: none under 8 eV across c and 3.41 eV along c.", "Up to 8 eV, the mean ε₂ of the transitions between bands has a local peak of 5.5 at 4.5 eV. For light polarised across c, the ε₂ of the transitions between bands is already over 1 at 0.3 eV, the lowest energy that is looked at, so no onset is given. A clear window, in which it stays under 1 just above the plasmon, is looked for only where the plasmon lies under 5 eV.", "At 633 nm, by axis, ε is −15 + 14i across c and −20 + 8.0i along c. Depending on the polarisation, it reflects 73% across c and 85% along c, a contrast of 12 points.", "Between 0.5 and 5 eV, a small sphere of it in water absorbs with its most prominent peak at 3.22 eV, where its cross-section for each volume is 95 μm² per μm³ and ε is −2.4 + 2.3i for the polarisation that absorbs most. The sphere's plasmon needs ε₁ near −3.5 and a small ε₂.", "From 3.42 eV to 4.45 eV, ε₁ is negative for one polarisation and positive for another. But to count as hyperbolic it has to be larger in size than ε₂ in both, and no such range is 0.05 eV wide. Within that stretch it comes nearest at 3.56 eV, where ε is −2.2 + 3.8i across c and 1.4 + 3.7i along c."]}, "run_times": {"this_property": ["r²SCAN single point with independent-particle optics (10 atoms, 294 k-points, 147-point k-mesh for the optics, 136 bands, k·p interpolation between the k-points): 83 s on 4 vCPUs (AMD EPYC)."]}}